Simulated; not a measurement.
{"formula": "Ca2P2S6", "space_group": "C2/m", "property": "effective masses", "method": {"name": "r²SCAN+rVV10 without spin–orbit coupling or phonons, as the bare bands' conductivity masses, averaged over each edge's carriers at 300 K", "program": "The DFT code and BoltzTraP2 26.3.1", "known_error": "In our tests against HSE06 with spin–orbit coupling, r²SCAN's mean masses were 8% off for the electrons of 12 semiconductors and 13% off for the holes of nine, which were mostly too light."}, "notes": ["The layers lie in the ab plane.", "A carrier's mass is the harmonic mean over directions.", "The distance to the next band is the least at one k-point, among the states within 0.1 eV of the edge.", "Coordinates of k are in the reciprocal axes of the conventional cell.", "The remaining notes are on the crystal's structure and ground state.", "The gap in r²SCAN+rVV10 is typically 20 to 30% too narrow, by our tests."], "caution": "Some of these results are doubtful; see the notes after them.", "structure": {"cell": {"a": 6.519, "b": 11.297, "c": 6.905, "beta": 107.71}, "sites": [["Ca", "4g", 0, 0.1672, 0], ["P", "4i", 0.4458, 0, 0.8314], ["S", "4i", 0.2813, 0, 0.2529], ["S", "8j", 0.2317, 0.3505, 0.2567]], "relaxed_in": "r²SCAN+rVV10", "starting_structure": "a calculated one from the Open Quantum Materials Database"}, "values": {"electron_mass_mₑ": 0.77, "electron_masses_by_direction_mₑ": {"at 2° from a": 0.52, "along b": 0.53, "at 2° from the normal to the ab plane": 12}, "electron_mass_within_layers_mₑ": 0.52, "electron_density_of_states_mass_mₑ": 2.1, "effective_density_of_conduction_states_at_300_K_per_cm3": 7.5e+19, "conduction_bottom_at": "near k = (0.66, 0, −0.41)", "distance_to_the_next_conduction_band_eV": 0.77, "hole_mass_mₑ": 2.6, "hole_masses_by_direction_mₑ": {"at 12° from a": 2.0, "along b": 2.5, "at 12° from the normal to the ab plane": 3.5}, "hole_mass_within_layers_mₑ": 2.3, "hole_density_of_states_mass_mₑ": 5.5, "effective_density_of_valence_states_at_300_K_per_cm3": 3.2e+20, "valence_top_at": "near k = (0.33, 1, −0.05)", "distance_to_the_next_valence_band_eV": 0.0}, "ground_state": {"method": "r²SCAN+rVV10", "program": "dft", "energy_above_hull_meV_per_atom": 78, "magnetic_order": "none"}, "notes_on_the_results": {"notes": ["HSE06 puts the conduction bottom near k = (0.67, 0, −0.46), so the electrons' masses may differ from these.", "HSE06 puts the valence top near k = (0.67, 0, −0.46), so the holes' masses may differ from these.", "The remaining notes are on the crystal's structure and ground state.", "The crystal lies 78 meV per atom above another structure of this formula, one from the Materials Project in space group P2_1/c."]}, "run_times": {"this_property": ["r²SCAN+rVV10 single point with band energies, 5 runs (10 atoms, 36 k-points): from 7 s (bands at 320 k-points) to 11 s (bands at 278 k-points) on 16 vCPUs (AMD EPYC), summing to 45 s.", "r²SCAN+rVV10 single point with band energies (10 atoms, 36 k-points, bands at 2 k-points): 7 s on 4 vCPUs (AMD EPYC).", "BoltzTraP2, band interpolation and Boltzmann transport (10 atoms, 6 bands, 548 irreducible k-points): 6 s on 4 vCPUs (AMD EPYC).", "Together these used 13 vCPU-minutes."]}}